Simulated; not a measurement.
{"formula": "NaCa2AcS4", "space_group": "P2/m", "property": "effective masses", "method": {"name": "r²SCAN+rVV10 without spin–orbit coupling or phonons, as the bare bands' conductivity masses, averaged over each edge's carriers at 300 K", "program": "The DFT code and BoltzTraP2 26.3.1", "known_error": "In our tests against HSE06 with spin–orbit coupling, r²SCAN's mean masses were 8% off for the electrons of 12 semiconductors and 13% off for the holes of nine, which were mostly too light."}, "notes": ["A carrier's mass is the harmonic mean over directions.", "The distance to the next band is the least at one k-point, among the states within 0.1 eV of the edge.", "The remaining notes are on the crystal's structure and ground state.", "The gap in r²SCAN+rVV10 is typically 20 to 30% too narrow, by our tests."], "values": {"electron_mass_mₑ": 0.5, "electron_masses_by_direction_mₑ": {"along [101]": 0.34, "along b": 0.36, "along [10−1]": 3.3}, "electron_density_of_states_mass_mₑ": 0.71, "effective_density_of_conduction_states_at_300_K_per_cm3": 1.5e+19, "conduction_bottom_at": "Γ", "distance_to_the_next_conduction_band_eV": 2.04, "hole_mass_mₑ": 1.4, "hole_masses_by_direction_mₑ": {"at 12° from [101]": 0.71, "at 11° from [10−1]": 2.0, "along b": 3.3}, "hole_density_of_states_mass_mₑ": 1.9, "effective_density_of_valence_states_at_300_K_per_cm3": 6.5e+19, "valence_top_at": "Γ", "distance_to_the_next_valence_band_eV": 0.01}, "structure": {"cell": {"a": 7.019, "b": 4.163, "c": 7.166, "beta": 108.76}, "sites": [["Na", "1a", 0, 0, 0], ["Ca", "1f", 0, 0.5, 0.5], ["Ca", "1g", 0.5, 0, 0.5], ["Ac", "1e", 0.5, 0.5, 0], ["S", "2m", 0.2441, 0, 0.7391], ["S", "2n", 0.2566, 0.5, 0.2652]], "relaxed_in": "r²SCAN+rVV10", "starting_structure": "a calculated one from the Alexandria database"}, "ground_state": {"method": "r²SCAN+rVV10", "program": "dft", "energy_above_hull_meV_per_atom": 27, "magnetic_order": "none"}, "run_times": {"this_property": ["r²SCAN+rVV10 single point with band energies (8 atoms, 54 k-points, bands at 78 k-points): 34 s on 4 vCPUs (Intel Xeon).", "r²SCAN+rVV10 single point with band energies, 4 runs (8 atoms, 54 k-points): from 14 s (bands at 256 k-points) to 22 s (bands at 280 k-points) on 16 vCPUs (Intel Xeon), summing to 76 s.", "BoltzTraP2, band interpolation and Boltzmann transport (8 atoms, 5 bands, 590 irreducible k-points): 7 s on 4 vCPUs (AMD EPYC).", "Together these used 23 vCPU-minutes."]}}